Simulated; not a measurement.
{"formula": "RuSeS", "space_group": "Pmn2_1", "property": "orbital make-up of the electronic states", "method": {"name": "r²SCAN, with Löwdin's projections of the states", "program": "our DFT code", "known_error": "In our tests on 61 crystals, our DFT code and VASP agreed within 0.05 eV on a centre and 1 point on a share nine times in ten, but another choice of orbitals often changes a share by 10 to 60% of itself, and typically moves a centre by 0.1 eV, or by 0.3 for an early metal's d and 0.7 for a metal's p."}, "notes": ["Our DFT code projects the states on free atoms' orbitals, made orthogonal by Löwdin's method, and our own script averages over energy, so counts and shares are approximate.", "A shell's centre is the mean energy of the middle 80% of its filled states, over all its element's atoms, and its marks are the means around their 10% and 90% points. Its count includes its share of the bonds, so a formally empty shell has one too.", "Energies are from the valence-band top, and states are counted down to −12 eV, or −17 for Se 4p and S 3p. A shell may have gaps between its marks, so its centre is a mean and needn't be a level. Weight in a distant band can pull a mark far out, and the centre too.", "The shares of the highest filled and the lowest empty state are means over any states that are degenerate with them. Those within 0.3 eV can differ, since a flatter band nearby can outweigh that state.", "The rest of the states lies in shells that aren't named, such as most elements' outer s, or in no orbital, as between the atoms. Most metals' empty p shells aren't projected on, so their neighbours' counts and shares take in part of that weight.", "These states are calculated without spin–orbit coupling, which would split Se 4p."], "caution": "The crystal's structure or ground state is in some doubt; see the notes after the results.", "structure": {"cell": {"a": 3.67, "b": 4.741, "c": 5.819}, "sites": [["Ru", "2a", 0, 0.2365, 0], ["Se", "2a", 0, 0.4542, 0.3801], ["S", "2a", 0, 0.0464, 0.6253]], "relaxed_in": "r²SCAN", "starting_structure": "a calculated one from the Alexandria database"}, "values": {"filled_shells": {"Ru 4d": {"electrons_per_atom": 7.1, "centre_eV": -2.18, "lower_mark_eV": -5.5, "upper_mark_eV": -0.6}, "Se 4p": {"electrons_per_atom": 4.1, "centre_eV": -4.3, "lower_mark_eV": -7.0, "upper_mark_eV": -1.4}, "S 3p": {"electrons_per_atom": 4.3, "centre_eV": -4.54, "lower_mark_eV": -6.7, "upper_mark_eV": -1.6}}, "shares_within_0.3_eV_of_the_valence_band_top_percent": {"Ru 4d": 63, "Se 4p": 17, "S 3p": 15, "the rest": 4}, "shares_within_0.3_eV_of_the_conduction_band_bottom_percent": {"Se 4p": 43, "S 3p": 33, "Ru 4d": 14, "the rest": 10}, "shares_of_the_highest_filled_state_percent": {"Ru 4d": 43, "Se 4p": 29, "S 3p": 24, "the rest": 3}, "shares_of_the_lowest_empty_state_percent": {"Se 4p": 52, "S 3p": 40, "the rest": 8}}, "ground_state": {"method": "r²SCAN", "program": "our DFT code", "energy_above_hull_meV_per_atom": 44, "magnetic_order": "none"}, "notes_on_the_results": {"notes": ["The remaining notes are on the crystal's structure and ground state.", "Another structure of this formula, one from the Materials Project in space group P2_13, lies 25 meV per atom below the crystal.", "At its size, the gap in r²SCAN is typically 20 to 40% too narrow, by our tests, and can be under half the real one."]}, "run_times": {"this_property": ["Our DFT code, r²SCAN single point with density of states (6 atoms, 240 k-points, 1,800-point k-mesh for the density of states): 20 s on 16 vCPUs (AMD EPYC)."]}}